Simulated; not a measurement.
{"formula": "LaTaO4", "space_group": "P2_1/c", "property": "relaxed structure and formation energy", "method": {"name": "r²SCAN", "program": "dft", "known_error": "On oxides and halides in our tests, it missed measured formation enthalpies by 0.07 eV per atom and volumes by 1% on average. Its competing phases and elements may have used any of our builds. Put on one zero, their energies agreed within 0.13 meV per atom in nine of ten, but about one magnetic run in fifty ended in another state."}, "notes": ["The values with spin–orbit coupling rest on a further run, with no atom moved. All the others leave it out.", "The hull is built from a list of measured and predicted phases of these elements, in the same method. Most of those were relaxed by a learned potential and then loosely by DFT, which in a few left the potential's cell as it was.", "In our tests the cohesive energies of 22 transition metals missed by 0.4 eV per atom on average, and a compound carries its elements' errors in proportion.", "A label such as O1 counts that element's sites, in the structure's order.", "A crystal with this formula and space group has been made, but this one began from another, predicted structure, and needn't have the same arrangement of atoms.", "The formation energy is relative to double hcp La, bcc Ta and O₂ molecules.", "In a wide-gap oxide of Ti, V, Nb, Ta, Mo or W, the gap in r²SCAN is typically 0 to 15% below the measured edge of absorption, by our tests."], "values": {"formation_energy_eV_per_atom": -3.411, "energy_above_hull_meV_per_atom": 110, "cohesive_energy_eV_per_atom": 7.29, "band_gap_eV": 3.28, "gap_is_direct": false, "least_direct_gap_eV": 3.3, "density_g_per_cm3": 7.54, "volume_Å3_per_atom": 14.09, "magnetic_order": "none", "formation_energy_with_spin_orbit_eV_per_atom": -3.409, "band_gap_with_spin_orbit_eV": 3.26, "least_direct_gap_with_spin_orbit_eV": 3.29, "dimensions_of_bonding": 3, "is_polar": false, "nearest_neighbours_Å": {"Ta–O": 1.94, "La–O": 2.32}, "neighbours": {"La": "6 O (2 at 2.32, 2 at 2.37 and 2 at 2.63 Å) [2 more O at 3.39 Å]", "Ta": "6 O (2 at 1.94, 2 at 2.03 and 2 at 2.04 Å) [TaO₆ octahedron, angles 85 to 95°]", "O1": "1 Ta at 1.94 Å and 2 La at 2.32 and 2.37 Å", "O2": "2 Ta at 2.03 and 2.04 Å (145° apart) and 1 La at 2.63 Å"}, "shortest_distances_of_other_pairs_Å": {"La–Ta": 3.54, "La–La": 3.88, "Ta–Ta": 3.88}, "lowest_mixture_of_other_formulas": [{"formula": "LaTa3O9", "space_group": "P2_1/m", "share_of_atoms": 0.542, "formation_energy_eV_per_atom": -3.315, "structure_is_by_analogy": true}, {"formula": "La3TaO7", "space_group": "Cmcm", "share_of_atoms": 0.458, "formation_energy_eV_per_atom": -3.646, "structure_is_from": "the Materials Project"}], "energy_above_that_mixture_meV_per_atom": 56}, "measured": ["Measured on LaTaO4 (Cmc21): volume 13.70 Å³/atom (diffraction).", "Measured on LaTaO4 (Cmc21): volume 13.63 Å³/atom (diffraction)."], "structure": {"cell": {"a": 5.831, "b": 5.217, "c": 5.747, "beta": 104.73}, "sites": [["La", "2a", 0, 0, 0], ["Ta", "2d", 0.5, 0, 0.5], ["O", "4e", 0.1806, 0.1347, 0.3989], ["O", "4e", 0.3918, 0.7428, 0.7184]], "relaxed_in": "r²SCAN", "before_relaxation": {"source": "a calculated one from the Alexandria database", "space_group": "P2_1/c", "cell": {"a": 5.95, "b": 5.207, "c": 5.838, "beta": 106.39}, "sites": [["La", "2a", 0, 0, 0], ["Ta", "2d", 0.5, 0, 0.5], ["O", "4e", 0.1803, 0.136, 0.3965], ["O", "4e", 0.394, 0.7305, 0.7069]]}}, "notes_on_the_results": {"notes": ["DFT reaches this structure both by itself and after a learned potential has taken the relaxation's first steps. No distortion of lower symmetry was looked for, except any that an order of spins or orbitals brings, so the crystal may be unstable against one.", "Through its 6 O, La shares edges with 2 Ta, and corners with 4 La (La–O–La 112°) and 4 Ta. Through its 6 O, Ta shares edges with 2 La, and corners with 4 La and 4 Ta (Ta–O–Ta 145°).", "The crystal lies 110 meV per atom above another structure of this formula, a measured one (COD 1528966) in space group P2_1/c too but with its atoms arranged differently. That structure has a formation energy of −3.521 eV per atom and 13.7 Å³ per atom, and is listed with 24 atoms in its primitive cell. On its own mesh of k-points, that structure's gap is 4.1 eV in r²SCAN.", "No moments survive from a start with parallel spins.", "The band gap is indirect, from the zone-boundary point k = (0.5, 0, 0) to Γ. The least direct gap lies at the zone-boundary point k = (0.5, 0, 0). Here k is in the reciprocal axes of the conventional cell."]}, "run_times": {"relaxation_and_ground_state": ["The learned potential PET-MAD, first guess at the structure, which DFT may not use (12 atoms): 19 s on 4 vCPUs (AMD EPYC).", "r²SCAN single point, 4 runs (12 atoms): from 7 s (36 k-points) to 19 s (240 k-points) on 4 vCPUs (AMD EPYC), summing to 52 s.", "r²SCAN relaxation, 3 runs (12 atoms): from 10 s (60 k-points, 2 steps) to 21 s (60 k-points, 8 steps) on 4 vCPUs (AMD EPYC), summing to 43 s.", "r²SCAN single point with band energies, 2 runs (12 atoms, 60 k-points): 11 s (bands at 21 k-points) and 13 s (bands at 96 k-points) on 4 vCPUs (AMD EPYC).", "r²SCAN+SOC single point with band energies (12 atoms, 36 k-points, bands at 13 k-points): 9 s on 16 vCPUs (AMD EPYC).", "Together these used 12 vCPU-minutes."]}}